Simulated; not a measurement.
{"formula": "Sc2CuIn", "space_group": "Fm-3m", "property": "optical response and colour of a metal", "method": {"name": "r²SCAN", "program": "dft", "known_error": "In our tests on 21 metals, its reflectance near 633 nm missed the measured one by 4 percentage points in the median, but by 19 to 28 in copper, TiN and AuAl₂, and in an earlier test by 38 in VN."}, "notes": ["The spectrum is that of independent particles, without local fields or spin–orbit coupling. The free electrons' damping isn't calculated, but taken as 0.1 eV. The transitions between bands are smeared by 0.1 eV, and their lifetimes, which would smooth peaks and dips, are left out.", "A reflectance is a flat surface's at normal incidence, and the colour is that of its mirror reflection in daylight. They and ε are means over polarisations. The film is free-standing and has that mean ε, and the sunlight is AM1.5G. The sphere is far smaller than the wavelength, and a value for a range is a mean over photon energy. The dip is the lowest clear local minimum from 390 to 750 nm, and its place is only rough.", "r²SCAN puts the filled d bands of Cu too high, so any transitions from them begin too low, in a true metal by some tenths of an eV.", "The lowest plasmon is taken as the first energy at which ε₁ rises through zero with an ε₂ under 2, or under 5 if that zero is sharp. The strongest peak of energy loss can lie far higher. Over 8 eV ε₁ often grazes zero, so the plasmon can be many eV wide, and another zero could have counted. Its energy hasn't been tested against measurement."], "caution": "The crystal's structure or ground state is in some doubt; see the notes after the results.", "values": {"unscreened_plasma_energy_of_free_electrons_eV": 3.17, "lowest_plasmon_eV": 12.72, "interband_onset_eV": null, "reflectance_percent": {"450 nm": 39, "550 nm": 46, "633 nm": 49, "650 nm": 49}, "permittivity_at_633_nm": {"ε1": 1.6, "ε2": 16}, "dip_in_reflectance": {"wavelength_nm": 410, "reflectance_percent": 37}, "interband_ε2": {"0.5 eV": 86, "0.75 eV": 19, "1 eV": 13, "1.25 eV": 18, "1.5 eV": 17, "2 eV": 16, "3 eV": 9.8, "5 eV": 7.8}, "colour_CIELAB": {"L*": 73, "a*": 1, "b*": 7, "C*": 7}, "sunlight_absorbed_by_an_opaque_piece_percent": 50, "daylight_through_a_10_nm_film_percent": 33, "absorption_of_a_small_sphere_in_water_um2_per_um3": {"400 to 700 nm": 18, "700 to 1350 nm": 7.3}, "mean_interband_ε2_from_800_to_2500_nm": 24}, "structure": {"cell": {"a": 6.83}, "sites": [["Sc", "8c", 0.25, 0.25, 0.25], ["Cu", "4a", 0, 0, 0], ["In", "4b", 0.5, 0.5, 0.5]], "relaxed_in": "r²SCAN", "starting_structure": "a calculated one from the Alexandria database"}, "ground_state": {"method": "r²SCAN", "program": "dft", "energy_above_hull_meV_per_atom": 72, "magnetic_order": "none"}, "notes_on_the_results": {"notes": ["The mean ε₁ first rises through zero at 0.36 eV, but with an ε₂ of 95 that is too damped to count as a plasmon. The lowest zero that is sharp, or has little loss, is the plasmon at 12.72 eV.", "Up to 8 eV, the mean ε₂ of the transitions between bands has 5 peaks, of which the lowest in energy and the most prominent are 96 at 0.4 eV, 18 at 1.3 eV, 13 at 4.2 eV and 11 at 5.6 eV. It is already over 1 at 0.3 eV, the lowest energy that is looked at, so no onset is given. A clear window, in which it stays under 1 just above the plasmon, is looked for only where the plasmon lies under 5 eV.", "Between 0.5 and 5 eV, a small sphere of it in water absorbs with its most prominent peak at 3.52 eV, where its cross-section for each volume is 31 μm² per μm³ and ε is 1.7 + 9.2i. By 5 eV that cross-section has risen further, to 64. The sphere's plasmon needs ε₁ near −3.5 and a small ε₂.", "The remaining notes are on the crystal's structure and ground state.", "Another structure of this formula, one from Alexandria in space group P4/mmm, lies 44 meV per atom below the crystal."]}, "run_times": {"this_property": ["r²SCAN single point with independent-particle optics (4 atoms, 9×9×9 k-mesh, 62 bands, k·p interpolation between the k-points): 30 s on 4 vCPUs (Intel Xeon)."]}}